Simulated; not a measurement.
{"series": "Ions by the loss of X from Si(SMe)X3, in the gas", "what_changes": "the ligand X", "about": "These values are gathered from the members' own records, and the series may have further members that aren't given here. A pair of members is compared in the methods that have both. The methods disagree on it if two put it in opposite orders, each by more than any stated margin, and it's otherwise too close to tell if one is within that margin. Signs are counted likewise. A percentage is null where the mean size is within the margin. Agreement between methods doesn't show that they're right.", "quantities": [{"quantity": "the threshold at 0 K of dissociative attachment, with the electron on what is lost, in eV", "methods_and_checks": ["A threshold is the least energy that an electron has to bring for the parts at rest, with no barrier or resonance calculated, and a negative one means that the step gives out energy. Single points in PySCF, in a triple-zeta basis with diffuse functions (quadruple zeta for CCSD(T)), on ωB97X-D3(BJ) structures, with a shared spin–orbit shift and, unless the value is vertical, zero-point energy. A member may never have been made. Each ion has the lowest form that any start reached. Other isomers weren't searched for, and may lie lower. Thresholds of attachment aren't checked against measurements."], "members": [{"member": "e⁻ + SiH3(SMe) → SiH2(SMe) + H⁻ (X = H)", "ωB97M-V": 3.06, "PBE0-D3(BJ)": 3.0, "r²SCAN-D4": 2.91, "B2GP-PLYP-D3(BJ)": 3.2, "CCSD(T)": 3.08}, {"member": "e⁻ + SiMe3(SMe) → SiMe2(SMe) + CH3⁻ (X = Me)", "ωB97M-V": 3.88, "PBE0-D3(BJ)": 3.77, "r²SCAN-D4": 3.65, "B2GP-PLYP-D3(BJ)": 3.81, "CCSD(T)": 3.8}, {"member": "e⁻ + SiF3(SMe) → SiF2(SMe) + F⁻ (X = F)", "ωB97M-V": 3.54, "PBE0-D3(BJ)": 3.36, "r²SCAN-D4": 3.4, "B2GP-PLYP-D3(BJ)": 3.44, "CCSD(T)": 3.58}], "agreement": {"margin": 0.05, "all methods": {"on_each_member's_sign": {"agree": 3, "disagree": 0}, "on_each_pair's_order": {"agree": 3, "disagree": 0}}, "PBE0-D3(BJ) against ωB97M-V": {"on_each_member's_sign": {"agree": 3, "disagree": 0}, "on_each_pair's_order": {"agree": 3, "disagree": 0}, "mean_difference": -0.117, "mean_absolute_difference_as_percent_of_the_mean_size": 3.3, "mean_absolute_difference_in_changes_between_members_as_percent_of_their_mean_size": 14.6}, "r²SCAN-D4 against ωB97M-V": {"on_each_member's_sign": {"agree": 3, "disagree": 0}, "on_each_pair's_order": {"agree": 3, "disagree": 0}, "mean_difference": -0.173, "mean_absolute_difference_as_percent_of_the_mean_size": 5.0, "mean_absolute_difference_in_changes_between_members_as_percent_of_their_mean_size": 11.0}, "B2GP-PLYP-D3(BJ) against ωB97M-V": {"on_each_member's_sign": {"agree": 3, "disagree": 0}, "on_each_pair's_order": {"agree": 3, "disagree": 0}, "mean_difference": -0.01, "mean_absolute_difference_as_percent_of_the_mean_size": 3.0, "mean_absolute_difference_in_changes_between_members_as_percent_of_their_mean_size": 29.3}, "CCSD(T) against ωB97M-V": {"on_each_member's_sign": {"agree": 3, "disagree": 0}, "on_each_pair's_order": {"agree": 3, "disagree": 0}, "mean_difference": -0.00667, "mean_absolute_difference_as_percent_of_the_mean_size": 1.3, "mean_absolute_difference_in_changes_between_members_as_percent_of_their_mean_size": 14.6}}}, {"quantity": "the threshold at 0 K of dissociative ionisation, in eV", "methods_and_checks": ["A threshold is the least energy that an electron has to bring for the parts at rest, with no barrier or resonance calculated, and a negative one means that the step gives out energy. Single points in PySCF, in a triple-zeta basis with diffuse functions (quadruple zeta for CCSD(T)), on ωB97X-D3(BJ) structures, with a shared spin–orbit shift and, unless the value is vertical, zero-point energy. A member may never have been made. Each ion has the lowest form that any start reached. Other isomers weren't searched for, and may lie lower. The check that follows covers only the members that are marked as within it. On 16 measured thresholds of dissociative ionisation (of halomethanes, three hydrides and three carbonyls), ωB97M-V is off by a mean of 0.25 eV (2.1%), which passes the limit of 3% that was set beforehand, as do its trends."], "members": [{"member": "e⁻ + SiH3(SMe) → SiH2(SMe)⁺ + H + 2 e⁻ (X = H)", "ωB97M-V": 10.68, "PBE0-D3(BJ)": 10.63, "r²SCAN-D4": 10.67, "B2GP-PLYP-D3(BJ)": 10.6, "CCSD(T)": 10.75}, {"member": "e⁻ + SiMe3(SMe) → SiMe2(SMe)⁺ + CH3 + 2 e⁻ (X = Me)", "ωB97M-V": 9.84, "PBE0-D3(BJ)": 9.77, "r²SCAN-D4": 9.62, "B2GP-PLYP-D3(BJ)": 9.75, "CCSD(T)": 9.92}, {"member": "e⁻ + SiF3(SMe) → SiF2(SMe)⁺ + F + 2 e⁻ (X = F)", "ωB97M-V": 14.31, "PBE0-D3(BJ)": 14.2, "r²SCAN-D4": 14.32, "B2GP-PLYP-D3(BJ)": 14.29, "CCSD(T)": 14.44}], "agreement": {"margin": 0.05, "all methods": {"on_each_member's_sign": {"agree": 3, "disagree": 0}, "on_each_pair's_order": {"agree": 3, "disagree": 0}}, "PBE0-D3(BJ) against ωB97M-V": {"on_each_member's_sign": {"agree": 3, "disagree": 0}, "on_each_pair's_order": {"agree": 3, "disagree": 0}, "mean_difference": -0.0767, "mean_absolute_difference_as_percent_of_the_mean_size": 0.7, "mean_absolute_difference_in_changes_between_members_as_percent_of_their_mean_size": 1.3}, "r²SCAN-D4 against ωB97M-V": {"on_each_member's_sign": {"agree": 3, "disagree": 0}, "on_each_pair's_order": {"agree": 3, "disagree": 0}, "mean_difference": -0.0733, "mean_absolute_difference_as_percent_of_the_mean_size": 0.7, "mean_absolute_difference_in_changes_between_members_as_percent_of_their_mean_size": 5.1}, "B2GP-PLYP-D3(BJ) against ωB97M-V": {"on_each_member's_sign": {"agree": 3, "disagree": 0}, "on_each_pair's_order": {"agree": 3, "disagree": 0}, "mean_difference": -0.0633, "mean_absolute_difference_as_percent_of_the_mean_size": 0.5, "mean_absolute_difference_in_changes_between_members_as_percent_of_their_mean_size": 1.6}, "CCSD(T) against ωB97M-V": {"on_each_member's_sign": {"agree": 3, "disagree": 0}, "on_each_pair's_order": {"agree": 3, "disagree": 0}, "mean_difference": 0.0933, "mean_absolute_difference_as_percent_of_the_mean_size": 0.8, "mean_absolute_difference_in_changes_between_members_as_percent_of_their_mean_size": 1.3}}}, {"quantity": "the threshold at 0 K of dissociative attachment, with the electron on what remains, in eV", "methods_and_checks": ["A threshold is the least energy that an electron has to bring for the parts at rest, with no barrier or resonance calculated, and a negative one means that the step gives out energy. Single points in PySCF, in a triple-zeta basis with diffuse functions (quadruple zeta for CCSD(T)), on ωB97X-D3(BJ) structures, with a shared spin–orbit shift and, unless the value is vertical, zero-point energy. A member may never have been made. Each ion has the lowest form that any start reached. Other isomers weren't searched for, and may lie lower. Thresholds of attachment aren't checked against measurements."], "members": [{"member": "e⁻ + SiH3(SMe) → SiH2(SMe)⁻ + H (X = H)", "ωB97M-V": 2.08, "PBE0-D3(BJ)": 2.02, "r²SCAN-D4": 2.07, "B2GP-PLYP-D3(BJ)": 2.15, "CCSD(T)": 2.11}, {"member": "e⁻ + SiMe3(SMe) → SiMe2(SMe)⁻ + CH3 (X = Me)", "ωB97M-V": 2.56, "PBE0-D3(BJ)": 2.54, "r²SCAN-D4": 2.41, "B2GP-PLYP-D3(BJ)": 2.54, "CCSD(T)": 2.49}, {"member": "e⁻ + SiF3(SMe) → SiF2(SMe)⁻ + F (X = F)", "ωB97M-V": 4.54, "PBE0-D3(BJ)": 4.5, "r²SCAN-D4": 4.7, "B2GP-PLYP-D3(BJ)": 4.66, "CCSD(T)": 4.69}], "agreement": {"margin": 0.05, "all methods": {"on_each_member's_sign": {"agree": 3, "disagree": 0}, "on_each_pair's_order": {"agree": 3, "disagree": 0}}, "PBE0-D3(BJ) against ωB97M-V": {"on_each_member's_sign": {"agree": 3, "disagree": 0}, "on_each_pair's_order": {"agree": 3, "disagree": 0}, "mean_difference": -0.04, "mean_absolute_difference_as_percent_of_the_mean_size": 1.3, "mean_absolute_difference_in_changes_between_members_as_percent_of_their_mean_size": 1.6}, "r²SCAN-D4 against ωB97M-V": {"on_each_member's_sign": {"agree": 3, "disagree": 0}, "on_each_pair's_order": {"agree": 3, "disagree": 0}, "mean_difference": 0.0, "mean_absolute_difference_as_percent_of_the_mean_size": 3.5, "mean_absolute_difference_in_changes_between_members_as_percent_of_their_mean_size": 12.6}, "B2GP-PLYP-D3(BJ) against ωB97M-V": {"on_each_member's_sign": {"agree": 3, "disagree": 0}, "on_each_pair's_order": {"agree": 3, "disagree": 0}, "mean_difference": 0.0567, "mean_absolute_difference_as_percent_of_the_mean_size": 2.3, "mean_absolute_difference_in_changes_between_members_as_percent_of_their_mean_size": 5.7}, "CCSD(T) against ωB97M-V": {"on_each_member's_sign": {"agree": 3, "disagree": 0}, "on_each_pair's_order": {"agree": 3, "disagree": 0}, "mean_difference": 0.0367, "mean_absolute_difference_as_percent_of_the_mean_size": 2.7, "mean_absolute_difference_in_changes_between_members_as_percent_of_their_mean_size": 8.9}}}]}